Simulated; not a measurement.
{"formula": "CdInCrS4", "space_group": "Imma", "property": "band gap", "method": {"name": "HSE06, without phonons or spin–orbit coupling", "program": "dft", "known_error": "In our tests on 44 magnetic insulators of 3d metals, HSE06 missed the measured gap, mostly an edge of absorption, by 0.7 eV on average, and was usually too wide."}, "notes": ["Whether the gap is direct is judged in the zone of the magnetic cell, which is twice as large as the crystal's primitive cell and folds its bands.", "HSE06 can open a false gap in a magnetic chalcogenide, pnictide or intermetallic compound of V, Cr, Fe, Co or Ni that is really a metal, or make a real gap far too wide: in one of our tests three times the measured one.", "HSE06 with spin–orbit coupling isn't set up here for magnets.", "Spin–orbit coupling, which is left out, may change this gap.", "The remaining notes are on the crystal's structure and ground state.", "r²SCAN can choose the wrong magnetic order, or give one to a crystal that really has none."], "values": {"band_gap_eV": 2.4, "gap_type": "indirect", "least_direct_gap_eV": 2.52, "band_gap_with_spin_orbit_eV": null}, "structure": {"cell": {"a": 7.408, "b": 7.521, "c": 10.71}, "sites": [["Cd", "4e", 0, 0.25, 0.6264], ["In", "4a", 0, 0, 0], ["Cr", "4c", 0.25, 0.25, 0.25], ["S", "8h", 0, 0.0342, 0.2453], ["S", "8i", 0.2379, 0.25, 0.0227]], "relaxed_in": "r²SCAN", "starting_structure": "a calculated one from the Materials Project"}, "ground_state": {"method": "r²SCAN", "program": "dft", "energy_above_hull_meV_per_atom": 24, "band_gap_eV": 1.63, "magnetic_order": "antiferromagnetic"}, "run_times": {"this_property": ["HSE06 single point with band energies (28 atoms, 18 k-points, bands at 9 k-points, spin-polarised): 79 s on 32 vCPUs (Intel Xeon)."]}}